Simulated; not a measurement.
{"formula": "La2RuPt3Ge4", "space_group": "P-4m2", "property": "Mössbauer parameters", "of": {"nucleus": "99Ru"}, "method": {"name": "r²SCAN", "program": "dft", "known_error": "In our tests its isomer shifts missed 11 measured ones by 0.06 mm/s on average, of a range of 1.9."}, "notes": ["The parameters are for atoms at rest. Velocities are for the γ ray of 89.4 keV. The coupling is eQVzz, for the excited level's tabulated quadrupole moment Q of +231 mb (Stone, IAEA, INDC(NDS)-0833, 2021).", "The isomer shift is against Ru metal, from the density at the nucleus by a straight line that is fitted to the measured shifts of 11 sites. Four of those are complex ions, which we calculated in salts of our own choice. We haven't compared this nucleus's calculated couplings with measured ones.", "Spin–orbit coupling is left out, which can move the gradients at and beside Pt. In our tests it moved some heavy elements' by next to nothing, and Bi's in Bi₂Se₃ by over half."], "structure": {"cell": {"a": 4.31, "c": 10.292}, "sites": [["La", "2g", 0, 0.5, 0.2551], ["Ru", "1a", 0, 0, 0], ["Pt", "1b", 0.5, 0.5, 0], ["Pt", "2g", 0, 0.5, 0.6276], ["Ge", "1c", 0.5, 0.5, 0.5], ["Ge", "1d", 0, 0, 0.5], ["Ge", "2g", 0, 0.5, 0.8726]], "relaxed_in": "r²SCAN", "starting_structure": "a calculated one from the Alexandria database"}, "values": {"sites": {"Ru": {"isomer_shift_mm_per_s": -0.53, "quadrupole_coupling_mm_per_s": -0.35, "Vzz_1e21_V_per_m2": -4.46, "asymmetry": 0, "Vzz_axis": "along c"}}}, "ground_state": {"method": "r²SCAN", "program": "dft", "energy_above_hull_meV_per_atom": 0, "magnetic_order": "none"}, "notes_on_the_results": {"notes": ["By Löwdin's projections, Ru's d orbitals hold 7.47 electrons, and dxy + dx²−y² − (dxz + dyz)/2 − dz² is −0.27, with z along the axis of Vzz. These counts move charge from anions to cations, so they compare only between sites with like neighbours, and to about 0.03 electron. A positive imbalance makes Vzz more positive, but uneven p orbitals, which aren't counted, often outweigh it."]}, "run_times": {"this_property": ["r²SCAN single point with electric field gradients (10 atoms, 2,048 k-points): 36 s on 16 vCPUs (AMD EPYC).", "r²SCAN single point with electric field gradients (10 atoms, 968 k-points): 58 s on 4 vCPUs (AMD EPYC).", "r²SCAN single point (10 atoms, 486 k-points): 48 s on 4 vCPUs (AMD EPYC).", "Together these used 17 vCPU-minutes."]}}